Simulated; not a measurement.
{"series": "Capture at the (+2/+1) level of defects on a site of Si in 3C-SiC", "what_changes": "the atom that is put in", "about": "These values are gathered from the members' own records, and the series may have further members that aren't given here. A pair of members is compared in the methods that have both. The methods disagree on it if two put it in opposite orders, each by more than any stated margin, and it's otherwise too close to tell if one is within that margin. Signs are counted likewise. A percentage is null where the mean size is within the margin. Agreement between methods doesn't show that they're right.", "quantities": [{"quantity": "the level above the valence band, in eV", "methods_and_checks": ["DFT, in supercells of 120 to 224 sites, with the screened hybrid HSE06, r²SCAN with 1/ε∞ of exact exchange (DD-r²SCAN), the middle-range hybrid HISS and plain r²SCAN. Each has its own band edges and its own curves, along the line between the two charges' minima. A small v is a vacancy. HSE06's levels passed their lab check, missing 55 measured ones, mostly in Si, Ge and GaN, by 0.13 eV on average (10% of the gap), while HISS's and r²SCAN's failed it. HSE06's differences within a host missed by 0.14 eV, nearly their own mean size, its only three in oxides were about 0.4 eV too shallow, and no gate oxide or silicon nitride was checked."], "members": [{"member": "Fe_Si", "note": "Its own record has further notes. It's outside the gap in r²SCAN.", "HSE06": 0.14, "DD-r²SCAN": 0.38, "r²SCAN": -0.02}, {"member": "Ni_Si", "HSE06": 0.08, "DD-r²SCAN": 0.2, "HISS": 0.1, "r²SCAN": 0.01}, {"member": "Mo_Si", "HSE06": 0.63, "DD-r²SCAN": 0.72, "HISS": 0.67, "r²SCAN": 0.39}, {"member": "W_Si", "HSE06": 1.1, "DD-r²SCAN": 1.21, "r²SCAN": 0.82}, {"member": "Pt_Si", "note": "Its own record has further notes. The search for starts, in HSE06 or r²SCAN, met a state well under its own lowest Pt_Si(+2), at this charge or another, in which the host had rearranged further or another defect had formed. That state wasn't taken as a start.", "HSE06": 0.69, "DD-r²SCAN": 0.83, "HISS": 0.86, "r²SCAN": 0.44}, {"member": "Au_Si", "note": "It's outside the gap in r²SCAN.", "HSE06": 0.09, "DD-r²SCAN": 0.19, "r²SCAN": -0.08}]}, {"quantity": "the mean of the two charges' relaxation energies, in eV", "methods_and_checks": ["DFT, in supercells of 120 to 224 sites, with the screened hybrid HSE06, r²SCAN with 1/ε∞ of exact exchange (DD-r²SCAN), the middle-range hybrid HISS and plain r²SCAN. Each has its own band edges and its own curves, along the line between the two charges' minima. A small v is a vacancy. These missed their lab check: 20 in HSE06, mostly in GaN, were too large by 0.17 eV on average (53% of their mean), as an offset and not a factor, though changes within a host were good to 28%."], "members": [{"member": "Fe_Si", "note": "Its own record has further notes.", "HSE06": 0.18, "DD-r²SCAN": 0.18, "HISS": 0.19, "r²SCAN": 0.16}, {"member": "Ni_Si", "HSE06": 0.25, "DD-r²SCAN": 0.25, "HISS": 0.3, "r²SCAN": 0.2}, {"member": "Mo_Si", "DD-r²SCAN": 0.34, "HISS": 0.37, "r²SCAN": 0.3}, {"member": "W_Si", "HISS": 0.37, "r²SCAN": 0.3}, {"member": "Pt_Si", "note": "Its own record has further notes.", "DD-r²SCAN": 0.28, "r²SCAN": 0.25}, {"member": "Au_Si", "HSE06": 0.21, "DD-r²SCAN": 0.21, "HISS": 0.24, "r²SCAN": 0.16}]}, {"quantity": "the classical barrier to capturing an electron, in eV, where the level is in the gap and the curves give one under 2.5", "methods_and_checks": ["DFT, in supercells of 120 to 224 sites, with the screened hybrid HSE06, r²SCAN with 1/ε∞ of exact exchange (DD-r²SCAN), the middle-range hybrid HISS and plain r²SCAN. Each has its own band edges and its own curves, along the line between the two charges' minima. A small v is a vacancy. These missed their lab check: half of 16 in HSE06 were 0.12 to 2.3 eV where the measured activation energy is under 0.09, so a high one doesn't show that the real capture is slow."], "members": [{"member": "Fe_Si", "note": "Its own record has further notes. HSE06's is over 2.5."}, {"member": "Ni_Si", "note": "HSE06's is over 2.5."}, {"member": "Mo_Si", "note": "HSE06's, DD-r²SCAN's, HISS's and r²SCAN's rest on an extended curve."}, {"member": "W_Si", "note": "HSE06's, DD-r²SCAN's, HISS's and r²SCAN's rest on an extended curve."}, {"member": "Pt_Si", "note": "Its own record has further notes. HSE06's, DD-r²SCAN's, HISS's and r²SCAN's rest on an extended curve."}, {"member": "Au_Si", "note": "HSE06's is over 2.5."}]}, {"quantity": "the classical barrier to capturing a hole, in eV, where the level is in the gap and the curves give one under 2.5", "methods_and_checks": ["DFT, in supercells of 120 to 224 sites, with the screened hybrid HSE06, r²SCAN with 1/ε∞ of exact exchange (DD-r²SCAN), the middle-range hybrid HISS and plain r²SCAN. Each has its own band edges and its own curves, along the line between the two charges' minima. A small v is a vacancy. These missed their lab check: half of 16 in HSE06 were 0.12 to 2.3 eV where the measured activation energy is under 0.09, so a high one doesn't show that the real capture is slow."], "members": [{"member": "Fe_Si", "note": "Its own record has further notes.", "HSE06": 0.0, "DD-r²SCAN": 0.06, "HISS": 0.0}, {"member": "Ni_Si", "HSE06": 0.03, "DD-r²SCAN": 0.0, "HISS": 0.03, "r²SCAN": 0.05}, {"member": "Mo_Si", "HSE06": 0.07, "HISS": 0.06, "r²SCAN": 0.01}, {"member": "W_Si"}, {"member": "Pt_Si", "note": "Its own record has further notes.", "r²SCAN": 0.04}, {"member": "Au_Si", "HSE06": 0.01, "DD-r²SCAN": 0.0, "HISS": 0.01}]}]}